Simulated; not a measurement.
{"formula": "NbVFe", "space_group": "Imma", "property": "phonon-limited electrical resistivity", "method": {"name": "An attempt at harmonic phonons and their coupling to each spin's electrons by linear response in PBEsol, without spin–orbit coupling", "program": "dft", "known_error": "It leaves out magnons and disorder of the spins, and in our tests it gave 0.24 to 0.79 times the measured resistivities of seven magnets that are ordered at 300 K, and Fe's current a polarisation of 21%, against 77% measured in a film (arXiv:2412.20531)."}, "notes": ["It's in PBEsol since we don't run r²SCAN's linear response on magnets.", "The remaining notes are on the crystal's structure and ground state.", "r²SCAN puts the magnetic metals Cr, Fe and Co too low in energy beside many of their compounds, so one that has been made can seem unstable, most of all where that element is among its competing phases.", "r²SCAN can give a metal moments that are too large, or that the real one lacks, and can choose the wrong order."], "caution": "The crystal's structure or ground state is in some doubt; see the notes after the results.", "values": {"resistivity_300K_microohm_cm": null}, "structure": {"cell": {"a": 4.965, "b": 4.939, "c": 6.965}, "sites": [["Nb", "4e", 0, 0.25, 0.6257], ["V", "4c", 0.25, 0.25, 0.25], ["Fe", "4a", 0, 0, 0]], "relaxed_in": "r²SCAN", "starting_structure": "a calculated one from the Alexandria database"}, "ground_state": {"method": "r²SCAN", "program": "dft", "energy_above_hull_meV_per_atom": 18, "magnetic_order": "ferrimagnetic", "kind_of_order_is_decided_in_this_method": false}, "notes_on_the_results": {"notes": ["No value is given. PBEsol loses its moments, so the response would be of another state than the ground state's. Either state may be the real one.", "The remaining notes are on the crystal's structure and ground state.", "Another structure of this formula, one built by analogy with a form of NbVNi, in space group Amm2, lies 12 meV per atom below the crystal.", "The magnetic order is undecided, since the lowest states are too close to rank with confidence."]}, "run_times": {"this_property": ["PBEsol single point, 3 runs (6 atoms): from 9 s (5×5×5 k-mesh, spin-polarised) to 48 s (10×10×10 k-mesh, spin-polarised) on 4 vCPUs (Intel Xeon), summing to 79 s.", "PBEsol relaxation (6 atoms, 432 k-points, spin-polarised, 7 steps): 45 s on 4 vCPUs (Intel Xeon).", "Together these used 8.3 vCPU-minutes."]}}